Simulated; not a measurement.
{"material": "amorphous Ga₀.₉Sr₀.₁O₁.₄₅ on 4H-SiC", "family": "amorphous insulators on GaN and silicon carbide", "design": {"channel": "4H-SiC", "host": "Ga", "guest": "Sr", "share": 0.1, "nitrogen": 0}, "what": "one cell of amorphous Ga₀.₉Sr₀.₁O₁.₄₅", "formula": "Ga44Sr5O71", "method": "Quenched from the melt with the learned potential PET-MAD, which also gave the vibrations, and relaxed with its cell in r²SCAN (our DFT code). The gap with vibrations is from one snapshot, so its difference from the gap at rest is noisy. A gap is at Γ. It passes over one filled level for every 20 anions, and up to as many empty ones that are spread over fewer than ten atoms. The optical permittivity is from r²SCAN in VASP.", "check_against_measurements": {"summary": "Barriers for holes were compared with 18 photoemission values from three groups, mostly of simple oxides on GaN. A change of insulator within one group's values was 0.63 eV off, against 1.03 eV for predicting no change, but among the metal oxides alone it was hardly better than predicting no change. Barriers for electrons failed the same check (1.6 eV off, no better than no change), and oxynitrides, the interface's own dipole and the other properties are unchecked.", "properties": {"barrier for holes": {"bar": "missed, with an error in a change of 0.63 eV, where 0.5 was allowed and predicting no change gives 1.03", "least_change_taken_as_resolved": "0.65 eV"}}, "failed": {"barrier for electrons": "an error in a change of 1.63 eV, against a bar of 0.50 and 1.60 for predicting no change"}}, "known_limit": "Against 12 measured cases on GaN and SiC, ten of this method's conduction edges were within about 0.8 eV, as often high as low. MgO's was about 3 eV too low, and that of an oxide of Al and Ti 1.5 eV too high. So a change in the barrier for electrons between insulators was no better than predicting none.", "caveats": ["By our own rule, a cell is partly crystallised if its cations' strongest Bragg peak is over half a perfect crystal's. Glassy ones have 0.15 to 0.4 of it, and some lie between.", "The hybrid's gaps of these glasses can miss those of real films by about 2 eV either way. Silica's is 9.9 eV against a measured 8.9 (Afanas'ev and Stesmans, 2000), and MgO's barriers on GaN are 2.3 eV for holes and 0.1 for electrons, against a measured 1.2 and 2.8 (Supardan and colleagues, 2019)."], "quench_ps": 15.0, "partly_crystallised": false, "density_g_cm3": 4.519, "optical_permittivity_zz": 3.132, "gap_ev": {"r2scan": 2.782, "hse06": 3.909, "dielectric_dependent_pbe0": 5.328, "dielectric_dependent_pbe0_with_vibrations": 5.008}, "cations": {"Ga": {"anions_around": 4.227, "median_bond_angstrom": 1.867}, "Sr": {"anions_around": 5.8, "median_bond_angstrom": 2.58}}, "largest_force_left_ev_angstrom": 0.027, "structure_from_learned_potential": {"lattice_angstrom": [[11.968, 0.0, 0.0], [0.0, 11.968, 0.0], [0.0, 0.0, 11.968]], "sites_fractional": [["O", 0.7043, 0.8125, 0.8187], ["O", 0.3914, 0.4146, 0.5463], ["O", 0.8363, 0.5035, 0.1177], ["O", 0.8279, 0.862, 0.0367], ["Ga", 0.4414, 0.9556, 0.417], ["O", 0.1902, 0.8291, 0.118], ["Ga", 0.1638, 0.6084, 0.6333], ["O", 0.35, 0.3222, 0.2423], ["Ga", 0.516, 0.3572, 0.8967], ["O", 0.6405, 0.5631, 0.257], ["O", 0.9554, 0.1273, 0.3695], ["O", 0.0596, 0.3401, 0.732], ["Ga", 0.8468, 0.8466, 0.8845], ["O", 0.2301, 0.1922, 0.8564], ["Ga", 0.4181, 0.6732, 0.0007], ["O", 0.314, 0.9008, 0.339], ["Ga", 0.9604, 0.2221, 0.7133], ["Ga", 0.196, 0.581, 0.9105], ["Ga", 0.1851, 0.9942, 0.3553], ["Ga", 0.6722, 0.5111, 0.0976], ["Ga", 0.449, 0.5595, 0.5297], ["Sr", 0.9656, 0.2588, 0.0093], ["Ga", 0.5208, 0.3426, 0.5155], ["Ga", 0.7487, 0.4734, 0.878], ["O", 0.0689, 0.9086, 0.3171], ["Ga", 0.3018, 0.7988, 0.2126], ["Ga", 0.9628, 0.8361, 0.4026], ["O", 0.0317, 0.4912, 0.2779], ["Ga", 0.2093, 0.8416, 0.9688], ["O", 0.8808, 0.4039, 0.8778], ["O", 0.9913, 0.1394, 0.8388], ["Ga", 0.7012, 0.9847, 0.3958], ["O", 0.9992, 0.5777, 0.7064], ["O", 0.6084, 0.0188, 0.0551], ["O", 0.5802, 0.9018, 0.4119], ["O", 0.6039, 0.4793, 0.5069], ["Ga", 0.2753, 0.0538, 0.6], ["Ga", 0.5521, 0.5503, 0.7436], ["O", 0.1317, 0.9712, 0.9508], ["O", 0.5015, 0.9561, 0.8616], ["O", 0.5551, 0.767, 0.0315], ["O", 0.3553, 0.8076, 0.9339], ["Ga", 0.0178, 0.7105, 0.7938], ["Ga", 0.0089, 0.4597, 0.8096], ["O", 0.4022, 0.6913, 0.1657], ["O", 0.9815, 0.9115, 0.5387], ["O", 0.2153, 0.5364, 0.7608], ["O", 0.3152, 0.5638, 0.9942], ["O", 0.4744, 0.4193, 0.7679], ["O", 0.997, 0.691, 0.1341], ["O", 0.4139, 0.5876, 0.3779], ["Ga", 0.4987, 0.1479, 0.7228], ["Ga", 0.4789, 0.8999, 0.0051], ["O", 0.7179, 0.599, 0.976], ["O", 0.5101, 0.6446, 0.8613], ["O", 0.8092, 0.4408, 0.3778], ["O", 0.9698, 0.6898, 0.3901], ["O", 0.1855, 0.0902, 0.4771], ["O", 0.2261, 0.0932, 0.2406], ["Sr", 0.3902, 0.792, 0.7098], ["Ga", 0.2155, 0.2527, 0.2326], ["Ga", 0.8539, 0.1543, 0.2534], ["Sr", 0.0075, 0.9076, 0.1232], ["O", 0.5761, 0.2375, 0.6096], ["Ga", 0.6613, 0.456, 0.3667], ["O", 0.1247, 0.7554, 0.6691], ["Ga", 0.0516, 0.6491, 0.2681], ["O", 0.1462, 0.2933, 0.362], ["O", 0.7018, 0.5176, 0.7425], ["O", 0.7781, 0.0101, 0.8834], ["O", 0.7065, 0.1113, 0.2975], ["O", 0.1631, 0.2603, 0.0881], ["O", 0.4593, 0.0871, 0.3152], ["O", 0.4055, 0.9135, 0.1405], ["Sr", 0.2763, 0.3481, 0.7127], ["O", 0.9935, 0.3472, 0.5024], ["Ga", 0.1303, 0.076, 0.8415], ["Ga", 0.2637, 0.6268, 0.4172], ["Ga", 0.6477, 0.9628, 0.8204], ["Ga", 0.9368, 0.6029, 0.0275], ["O", 0.3806, 0.1192, 0.0534], ["O", 0.0576, 0.5129, 0.9511], ["O", 0.1387, 0.7244, 0.8943], ["Ga", 0.0617, 0.8963, 0.6655], ["Ga", 0.0809, 0.4279, 0.4101], ["O", 0.9039, 0.6886, 0.901], ["Ga", 0.5307, 0.1437, 0.0147], ["O", 0.8897, 0.2908, 0.1988], ["Ga", 0.7635, 0.0017, 0.0398], ["O", 0.3802, 0.9502, 0.5585], ["O", 0.2029, 0.6866, 0.295], ["O", 0.7588, 0.0682, 0.5201], ["Ga", 0.4858, 0.5932, 0.2415], ["Ga", 0.2777, 0.2238, 0.9938], ["O", 0.3603, 0.1623, 0.6662], ["Ga", 0.4407, 0.3578, 0.1317], ["O", 0.3905, 0.335, 0.9872], ["O", 0.5571, 0.2444, 0.1354], ["Ga", 0.0566, 0.2081, 0.4624], ["O", 0.6216, 0.0554, 0.7006], ["O", 0.3061, 0.6592, 0.5611], ["Sr", 0.8358, 0.4561, 0.5872], ["O", 0.87, 0.0818, 0.1174], ["Ga", 0.5727, 0.1885, 0.2804], ["O", 0.6472, 0.3959, 0.9703], ["O", 0.5101, 0.4937, 0.1188], ["O", 0.8411, 0.9287, 0.3743], ["Ga", 0.9073, 0.0405, 0.4925], ["O", 0.8142, 0.2623, 0.6782], ["Ga", 0.7128, 0.1631, 0.63], ["Ga", 0.6383, 0.7142, 0.9156], ["O", 0.5767, 0.3167, 0.3672], ["O", 0.9597, 0.8579, 0.7769], ["O", 0.1564, 0.5343, 0.4887], ["Ga", 0.8888, 0.4341, 0.2478], ["O", 0.1728, 0.9963, 0.7071], ["O", 0.9944, 0.1335, 0.5889], ["O", 0.5122, 0.6467, 0.6346], ["O", 0.535, 0.2019, 0.8692], ["Ga", 0.3658, 0.0487, 0.1928]]}, "structure_after_r2scan": {"lattice_angstrom": [[11.901, -0.165, 0.115], [-0.165, 12.059, -0.019], [0.115, -0.019, 11.889]], "sites_fractional": [["O", 0.7057, 0.8121, 0.8161], ["O", 0.3888, 0.4126, 0.5477], ["O", 0.8351, 0.5012, 0.1164], ["O", 0.8255, 0.8652, 0.0353], ["Ga", 0.4396, 0.9569, 0.4162], ["O", 0.1898, 0.8306, 0.1203], ["Ga", 0.1614, 0.6077, 0.6333], ["O", 0.3526, 0.3162, 0.2449], ["Ga", 0.5179, 0.356, 0.8954], ["O", 0.6406, 0.5652, 0.2569], ["O", 0.9577, 0.126, 0.367], ["O", 0.062, 0.3384, 0.7354], ["Ga", 0.8478, 0.8475, 0.8829], ["O", 0.2311, 0.1885, 0.8575], ["Ga", 0.4177, 0.6731, 0.0025], ["O", 0.3112, 0.9007, 0.3413], ["Ga", 0.9601, 0.2205, 0.715], ["Ga", 0.1955, 0.5829, 0.9116], ["Ga", 0.1828, 0.992, 0.3572], ["Ga", 0.6719, 0.5111, 0.0983], ["Ga", 0.4466, 0.5583, 0.5316], ["Sr", 0.9689, 0.2648, 0.0071], ["Ga", 0.5193, 0.343, 0.5183], ["Ga", 0.7498, 0.4776, 0.8774], ["O", 0.0665, 0.9043, 0.3195], ["Ga", 0.3011, 0.7991, 0.2135], ["Ga", 0.9549, 0.8324, 0.4032], ["O", 0.0324, 0.4923, 0.2764], ["Ga", 0.2108, 0.8421, 0.9701], ["O", 0.8788, 0.4056, 0.8727], ["O", 0.9912, 0.138, 0.8399], ["Ga", 0.6999, 0.9846, 0.3925], ["O", 0.0003, 0.5779, 0.7049], ["O", 0.6103, 0.0219, 0.0531], ["O", 0.5766, 0.9014, 0.4091], ["O", 0.6018, 0.4815, 0.5088], ["Ga", 0.2762, 0.0563, 0.5988], ["Ga", 0.5526, 0.5518, 0.7443], ["O", 0.1321, 0.968, 0.9508], ["O", 0.5036, 0.9523, 0.8609], ["O", 0.5575, 0.769, 0.0331], ["O", 0.3572, 0.8053, 0.9371], ["Ga", 0.0201, 0.7124, 0.793], ["Ga", 0.0114, 0.4608, 0.8072], ["O", 0.4015, 0.6914, 0.1683], ["O", 0.975, 0.909, 0.5392], ["O", 0.2119, 0.5359, 0.7611], ["O", 0.3122, 0.5633, 0.9962], ["O", 0.4766, 0.418, 0.7673], ["O", 0.9939, 0.6917, 0.1364], ["O", 0.4131, 0.5856, 0.3787], ["Ga", 0.4999, 0.1489, 0.7215], ["Ga", 0.4828, 0.8991, 0.0067], ["O", 0.7187, 0.6012, 0.9779], ["O", 0.5116, 0.6419, 0.8656], ["O", 0.8077, 0.443, 0.3771], ["O", 0.9621, 0.6872, 0.3906], ["O", 0.1865, 0.0899, 0.4773], ["O", 0.225, 0.0902, 0.2406], ["Sr", 0.3906, 0.7939, 0.7105], ["Ga", 0.216, 0.2481, 0.2345], ["Ga", 0.8568, 0.1549, 0.2522], ["Sr", 0.0056, 0.9088, 0.1257], ["O", 0.5798, 0.2393, 0.6084], ["Ga", 0.6598, 0.4596, 0.3669], ["O", 0.1256, 0.7566, 0.6643], ["Ga", 0.05, 0.65, 0.2693], ["O", 0.1456, 0.295, 0.3624], ["O", 0.7032, 0.5224, 0.7424], ["O", 0.7809, 0.01, 0.8785], ["O", 0.7068, 0.1127, 0.2966], ["O", 0.1634, 0.2551, 0.0901], ["O", 0.4589, 0.0878, 0.3167], ["O", 0.4078, 0.9141, 0.143], ["Sr", 0.2769, 0.3476, 0.7179], ["O", 0.9891, 0.3462, 0.5025], ["Ga", 0.128, 0.0729, 0.8423], ["Ga", 0.2642, 0.6269, 0.417], ["Ga", 0.6499, 0.9615, 0.8158], ["Ga", 0.9359, 0.6043, 0.0274], ["O", 0.3824, 0.1171, 0.053], ["O", 0.0548, 0.5146, 0.9521], ["O", 0.1426, 0.725, 0.8913], ["Ga", 0.0624, 0.8952, 0.6606], ["Ga", 0.0783, 0.4275, 0.4082], ["O", 0.9052, 0.6905, 0.9021], ["Ga", 0.5341, 0.1446, 0.014], ["O", 0.8929, 0.2919, 0.1991], ["Ga", 0.7658, 0.0047, 0.0362], ["O", 0.38, 0.9526, 0.5604], ["O", 0.2018, 0.688, 0.2976], ["O", 0.7586, 0.0675, 0.517], ["Ga", 0.4858, 0.5946, 0.241], ["Ga", 0.2794, 0.2184, 0.9952], ["O", 0.3625, 0.1652, 0.6643], ["Ga", 0.4433, 0.3555, 0.1326], ["O", 0.3912, 0.3333, 0.9882], ["O", 0.5599, 0.2455, 0.1352], ["Ga", 0.0548, 0.2096, 0.4632], ["O", 0.621, 0.0563, 0.6993], ["O", 0.3064, 0.658, 0.562], ["Sr", 0.8341, 0.456, 0.5874], ["O", 0.8732, 0.0843, 0.1143], ["Ga", 0.5744, 0.1903, 0.2811], ["O", 0.6474, 0.3975, 0.9707], ["O", 0.5082, 0.4945, 0.1193], ["O", 0.8385, 0.9265, 0.3709], ["Ga", 0.9074, 0.0372, 0.4902], ["O", 0.8155, 0.2613, 0.68], ["Ga", 0.7143, 0.1634, 0.6264], ["Ga", 0.6407, 0.7143, 0.9172], ["O", 0.5772, 0.3178, 0.3681], ["O", 0.9629, 0.8576, 0.7768], ["O", 0.1527, 0.5352, 0.4875], ["Ga", 0.8884, 0.4344, 0.2459], ["O", 0.1714, 0.9971, 0.7057], ["O", 0.9928, 0.1323, 0.5888], ["O", 0.5102, 0.6466, 0.6369], ["O", 0.5364, 0.2026, 0.8681], ["Ga", 0.3663, 0.048, 0.1936]]}, "run_times": ["r²SCAN and HSE06 on the channel's crystal in our DFT code (8 atoms): 8 s on 16 vCPUs (Intel Xeon).", "melt, quench and vibrations of the glass with PET-MAD, 6 runs (120 atoms): 3,302 to 3,759 s each on 4 vCPUs (AMD EPYC).", "r²SCAN relaxation of the glass in our DFT code, 6 runs (120 atoms): 122 to 417 s each on 16 vCPUs (AMD EPYC, Intel Xeon).", "levels of the glass in our DFT code, once with HSE06 and twice with dielectric-dependent PBE0, 6 runs (120 atoms): 398 to 7,417 s each on 16 vCPUs (AMD EPYC, Intel Xeon).", "melt and quench of the insulator on the channel with PET-MAD, 10 runs (295 atoms): 1,034 to 2,156 s each on 16 vCPUs (AMD EPYC, Intel Xeon).", "r²SCAN relaxation of the stack in our DFT code, 10 runs (391 atoms): 227 to 566 s each on 16 vCPUs (AMD EPYC, Intel Xeon)."]}